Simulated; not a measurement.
{"formula": "Y6MnSb2", "space_group": "P-62m", "property": "plasma frequency and Fermi velocity", "method": {"name": "r²SCAN+rVV10", "program": "The DFT code and BoltzTraP2 26.3.1", "known_error": "In our tests on 28 metals, its plasma frequencies missed the measured ones by 13% in the median and were mostly too high, most of all in the magnets Fe and FeSn, at 1.7 and 2.6 times the measured."}, "notes": ["BoltzTraP2 interpolated the bands from 80 irreducible k-points. The sums over the Fermi surface are at 300 K, without spin–orbit coupling. The plasma frequency is Drude's, unscreened. All electrons are taken to have one mean free path λ, which isn't calculated. Correlations that make electrons heavier are left out.", "These are the figures of the magnetic order that is given, and can change much with that order.", "The remaining notes are on the crystal's structure and ground state.", "r²SCAN+rVV10 can give a metal moments that are too large, or that the real one lacks, and can choose the wrong order."], "values": {"plasma_frequency_eV": 1.66, "rms_fermi_velocity_1e5_m_per_s": 3.1, "resistivity_times_mean_free_path_1e-16_ohm_m2": 57.0, "lowest_plasma_frequency_eV": 1.26, "highest_plasma_frequency_eV": 2.26, "resistivity_times_mean_free_path_along_best_axis_1e-16_ohm_m2": 31.1, "resistivity_times_mean_free_path_along_worst_axis_1e-16_ohm_m2": 97.4, "spin_polarisation_of_current_percent": 36}, "structure": {"cell": {"a": 8.151, "c": 4.367}, "sites": [["Y", "3f", 0.4065, 0, 0], ["Y", "3g", 0.7585, 0, 0.5], ["Mn", "1a", 0, 0, 0], ["Sb", "2d", "1/3", "2/3", 0.5]], "relaxed_in": "r²SCAN+rVV10", "starting_structure": "a calculated one from the Open Quantum Materials Database"}, "ground_state": {"method": "r²SCAN+rVV10", "program": "dft", "energy_above_hull_meV_per_atom": 0, "magnetic_order": "ferrimagnetic"}, "notes_on_the_results": {"notes": ["The plasma frequency is 1.26 eV in the ab plane and 2.26 along c, with a root mean square of 1.66.", "The resistivity times λ is 97.4 × 10⁻¹⁶ Ω m² in the ab plane and 31.1 along c, with a harmonic mean of 57.0.", "The mean plasma frequency is 1.37 eV for the majority spin and 0.94 eV for the minority spin, which add in squares. In these sums the two spins have 0.19 and 0.12 states per eV and atom, with root-mean-square velocities of 3.25 and 2.85 × 10⁵ m/s. With one relaxation time, the current's spin polarisation is 36%, in favour of the majority spin."]}, "run_times": {"this_property": ["r²SCAN+rVV10 single point with band energies, 3 runs (9 atoms, 396 k-points, spin-polarised): from 14 s (bands at 42 k-points) to 51 s (bands at 320 k-points) on 16 vCPUs (AMD EPYC), summing to 99 s.", "BoltzTraP2, band interpolation and Boltzmann transport, 2 runs (9 atoms, 10 bands): 3 s (42 irreducible k-points) and 3 s (80 irreducible k-points) on 4 vCPUs (AMD EPYC).", "Together these used 27 vCPU-minutes."]}}